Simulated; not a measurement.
{"title": "P in place of N, by its depth in AlN(11-20)", "sort": "surface segregation", "process": "epitaxy on AlN from the vapour, or its doping, pretreatment or contamination", "equation": "P (deep) + N (shallow) → P (shallow) + N (deep)", "surface": "AlN(11-20): the unreconstructed a-plane. It is clean.", "series": [{"series": "surface segregation, as the dopant changes (its sublattice: anion sites; crystal: AlN; face: (11-20); cover: none)", "what_changes": "the dopant", "here": "P"}, {"series": "surface segregation, as the crystal changes (dopant: P; its sublattice: anion sites; face: (11-20); cover: none)", "what_changes": "the crystal", "here": "AlN"}, {"series": "surface segregation, as the face changes (dopant: P; its sublattice: anion sites; crystal: AlN; cover: none)", "what_changes": "the face", "here": "(11-20)"}], "method": {"slab": "The slab has 8 atomic layers, and was built at the bulk's r²SCAN+rVV10 lattice constants. Its lowest layer is held, as is the underside's ending of H. The top's reconstruction and cover were chosen, and weren't tested against others. The dopant was relaxed from the lattice's sites. No other form, such as an interstitial, was searched for. For this record DFT relaxed all but the 32 held atoms of the slab's 144 (Al₆₄PN₆₃H₁₆), in a periodic cell of 10.75 by 9.95 Å at 90° (1.07 nm²) that is 25 Å high. Any DFT that went into making the slab beforehand, as for its lattice constants, was done in our DFT code, another plane-wave PAW code.", "dft": "Plane-wave PAW DFT in VASP 6.6.1, with a cutoff of 500 eV, a 2×2 mesh of k-points shifted from Γ by 0.5 and 0.5 of a step, Gaussian smearing of 0.02 eV and a dipole correction. The PAW datasets are VASP's Al, H_GW, N_GW_new and P_h, whose projectors are applied in real space on slabs. Structures were converged on r²SCAN+rVV10's own forces, to 0.03 eV/Å unless a doubt says otherwise, by our optimiser, in which a learned potential only chooses the next point. Each energy is then a single point from a fresh start, with its total moment held at a whole number. Where a closed shell on a slab had orbitals that polarise easily, or a narrow gap, a start with opposed moments was tried too, and a triplet if that won, if the gap was narrow or, in r²SCAN+rVV10, if one atom had filled and empty levels close together. A molecule with a small gap was tried at other total moments. Other methods began from r²SCAN+rVV10's moments, and on a slab kept an open shell's total. The lowest state is given, and that search can miss a lower one. The values in HSE06-D3(BJ), rev-vdW-DF2 and RPBE are such single points on r²SCAN+rVV10's structures, and not those methods' own minima or saddles. RPBE has no dispersion term, so can put a state that dispersion binds, as it does a large adsorbed molecule, far too high. Short launches in RPBE start each run, seed its spins, and print the charges of r²SCAN+rVV10's orbitals, which they then hold still. Their energies and forces, of which VASP can warn, aren't used.", "search": "Each slab was relaxed by DFT from the built lattice, with no search for rebuilt forms, so a lower form may exist."}, "known_errors": ["This sort of step missed our check against measurements. Against 6 measured segregation enthalpies on Si(001) and Ge(001), r²SCAN+rVV10 was off by 0.29 eV on average (53% of their mean size), and too low in 4. On the same structures the error was 0.30 eV (53%) in HSE06-D3(BJ), 0.26 eV (47%) in rev-vdW-DF2, 0.28 eV (51%) in RPBE. Of 9 differences over 0.3 eV between those cases, r²SCAN+rVV10 had the right sign in 8, and was off by 0.39 eV (72%) on average. The references are all one laboratory's, from growth that may not have reached equilibrium, and no compound was checked. These checks, and any counts of repeated searches, are from calculations in our DFT code, another code. On our DFT code's structures for 81 cases, VASP's barriers and energies differed from that code's by a mean 0.016 eV in r²SCAN+rVV10 (1.4% of their mean size), by 0.009 eV or less in HSE06-D3(BJ) and RPBE (under 1%), and by 0.031 eV in rev-vdW-DF2 (3%). In the 38 quickest of 64 cases that were repeated whole, r²SCAN+rVV10's values differed by a median 0.013 eV (1%). But three of those searches ended with another path or site, and had values up to fourfold, or 1.5 eV, apart.", "In our DFT code, a finer k-mesh moved barriers and reaction energies by under 0.01 eV on average (under 1%), and by 0.17 eV at most.", "Segregation energies can depend more on the k-mesh than that average, where the dopant gives a carrier. A dopant can also give its carrier to the surface's own states, and its energy then needn't have levelled off by the deep reference's layer. Those tests were in our DFT code.", "Energies are electronic ones, extrapolated to no smearing, with no zero-point, thermal or entropy terms and no spin–orbit coupling. They hold for this slab and coverage, and the slab's size wasn't varied for this case."], "values": [{"quantity": "segregation energy to the top atomic layer", "definition": "The neutral slab's energy with the P atom there, less that with it in the fifth atomic layer, so it's negative where the shallower site is favoured. There is one P atom to 107 Å² of the face, so neither state is the dilute bulk's.", "eV": {"r²SCAN+rVV10": -3.44, "HSE06-D3(BJ)": -3.21, "rev-vdW-DF2": -3.3, "RPBE": -3.34}, "agreement": "The slab's 3 methods with dispersion agree on the sign, and span 0.23 eV, or 7% of r²SCAN+rVV10's value. RPBE, without dispersion, has the same sign as r²SCAN+rVV10."}, {"quantity": "segregation energy to the second atomic layer", "definition": "As for the value before, at this site.", "eV": {"r²SCAN+rVV10": -0.52, "HSE06-D3(BJ)": -0.46, "rev-vdW-DF2": -0.48, "RPBE": -0.49}, "agreement": "The slab's 3 methods with dispersion agree on the sign, and span 0.06 eV, or 12% of r²SCAN+rVV10's value. RPBE, without dispersion, has the same sign as r²SCAN+rVV10."}, {"quantity": "segregation energy to the third atomic layer", "definition": "As for the value before, at this site.", "eV": {"r²SCAN+rVV10": -0.37, "HSE06-D3(BJ)": -0.37, "rev-vdW-DF2": -0.33, "RPBE": -0.34}, "agreement": "The slab's 3 methods with dispersion agree on the sign, and span 0.04 eV, or 11% of r²SCAN+rVV10's value. RPBE, without dispersion, has the same sign as r²SCAN+rVV10."}, {"quantity": "segregation energy to the fourth atomic layer", "definition": "As for the value before, at this site.", "eV": {"r²SCAN+rVV10": -0.04, "HSE06-D3(BJ)": -0.04, "rev-vdW-DF2": -0.04, "RPBE": -0.04}, "agreement": "The slab's 3 methods with dispersion agree on the sign, and span 0.00 eV. RPBE, without dispersion, has the same sign as r²SCAN+rVV10."}], "notes": ["HSE06-D3(BJ)'s exact exchange is on VASP's coarser grid (PRECFOCK = Fast). "], "states": {"about": "All of these are r²SCAN+rVV10's, unless a key names another method. An atom's number is its place in the cell, and a bonded neighbour is any atom within about 1.3 times the sum of the covalent radii, which at a saddle can be a mere contact. A slab's gap and edges are those of the whole thin slab at its k-points, surface states and underside included, so they aren't the material's own. Those points omit Γ, so they can overstate even the slab's gap, and serve only to compare states. The dipole is the whole cell's, and is positive where its positive end is on top. Bader's charges are from VASP's smooth valence density, in basins that critic2 found, and in tests lay up to 0.23 e from those of our DFT code (about 6% of Si's, and 10% of H's). ", "each": [{"state": "P in the top atomic layer", "formula": "Al₆₄PN₆₃H₁₆", "forms_relaxed_by_dft": 1, "bonded_neighbours_Å": {"P7": "Al5 2.27, Al10 2.29, Al25 2.42"}, "bader_charges_e": {"P7": -2.1}, "gap_eV": {"r²SCAN+rVV10": 3.87, "HSE06-D3(BJ)": 4.51}, "band_edges_from_the_vacuum_eV": {"r²SCAN+rVV10": {"highest_filled": -6.13, "lowest_empty": -2.27}, "HSE06-D3(BJ)": {"highest_filled": -6.54, "lowest_empty": -2.02}}, "dipole_e_Å": 0.61, "positions_Å": "Al5 4.60 2.41 18.09; P7 4.18 4.48 18.91; Al10 6.22 5.12 18.09; Al25 3.52 5.01 16.64"}, {"state": "P in the second atomic layer", "formula": "Al₆₄PN₆₃H₁₆", "forms_relaxed_by_dft": 1, "bonded_neighbours_Å": {"P24": "Al10 2.20, Al26 2.20, Al22 2.24, Al42 2.27"}, "bader_charges_e": {"P24": -2.24}, "gap_eV": {"r²SCAN+rVV10": 3.36, "HSE06-D3(BJ)": 4.0}, "band_edges_from_the_vacuum_eV": {"r²SCAN+rVV10": {"highest_filled": -5.5, "lowest_empty": -2.14}, "HSE06-D3(BJ)": {"highest_filled": -5.89, "lowest_empty": -1.88}}, "dipole_e_Å": 0.79, "positions_Å": "Al10 5.83 5.28 18.40; Al22 7.18 2.13 16.73; P24 7.14 4.36 16.90; Al26 9.23 5.06 16.72; Al42 6.19 5.06 14.96"}, {"state": "P in the third atomic layer", "formula": "Al₆₄PN₆₃H₁₆", "forms_relaxed_by_dft": 1, "bonded_neighbours_Å": {"P39": "Al57 2.19, Al42 2.20, Al25 2.23, Al37 2.24"}, "bader_charges_e": {"P39": -2.28}, "gap_eV": {"r²SCAN+rVV10": 3.46, "HSE06-D3(BJ)": 4.09}, "band_edges_from_the_vacuum_eV": {"r²SCAN+rVV10": {"highest_filled": -5.59, "lowest_empty": -2.12}, "HSE06-D3(BJ)": {"highest_filled": -5.95, "lowest_empty": -1.86}}, "dipole_e_Å": 0.71, "positions_Å": "Al25 3.43 5.08 17.04; Al37 4.49 2.16 15.08; P39 4.43 4.40 15.17; Al42 6.52 5.08 15.06; Al57 3.47 5.08 13.32"}, {"state": "P in the fourth atomic layer", "formula": "Al₆₄PN₆₃H₁₆", "forms_relaxed_by_dft": 1, "bonded_neighbours_Å": {"P56": "Al42 2.18, Al58 2.18, Al74 2.19, Al54 2.22"}, "bader_charges_e": {"P56": -2.27}, "gap_eV": {"r²SCAN+rVV10": 3.56, "HSE06-D3(BJ)": 4.17}, "band_edges_from_the_vacuum_eV": {"r²SCAN+rVV10": {"highest_filled": -5.62, "lowest_empty": -2.06}, "HSE06-D3(BJ)": {"highest_filled": -5.99, "lowest_empty": -1.82}}, "dipole_e_Å": 0.77, "positions_Å": "Al42 6.14 5.09 15.34; Al54 7.18 2.15 13.54; P56 7.16 4.37 13.55; Al58 9.23 5.08 13.54; Al74 6.15 5.09 11.75"}, {"state": "P in the fifth atomic layer", "formula": "Al₆₄PN₆₃H₁₆", "forms_relaxed_by_dft": 1, "bonded_neighbours_Å": {"P71": "Al89 2.18, Al57 2.18, Al74 2.18, Al69 2.22"}, "bader_charges_e": {"P71": -2.27}, "gap_eV": {"r²SCAN+rVV10": 3.58, "HSE06-D3(BJ)": 4.2}, "band_edges_from_the_vacuum_eV": {"r²SCAN+rVV10": {"highest_filled": -5.66, "lowest_empty": -2.08}, "HSE06-D3(BJ)": {"highest_filled": -6.05, "lowest_empty": -1.84}}, "dipole_e_Å": 0.76, "positions_Å": "Al57 3.45 5.09 13.81; Al69 4.49 2.15 11.98; P71 4.48 4.37 12.02; Al74 6.54 5.09 11.98; Al89 3.46 5.09 10.23"}]}, "run_times": ["r²SCAN+rVV10 relaxation in VASP, with the learned potential PET-MAD choosing the steps, 5 runs (144 atoms): 1,008 to 2,490 s each on 32 vCPUs (AMD EPYC).", "r²SCAN+rVV10 single point in VASP, after a rough start in RPBE, 5 runs (144 atoms): 273 to 435 s each on 32 vCPUs (AMD EPYC).", "rev-vdW-DF2 single point in VASP, after a rough start in RPBE, 5 runs (144 atoms): 294 to 408 s each on 16 vCPUs (AMD EPYC).", "RPBE single point in VASP, after a rough start in RPBE, 5 runs (144 atoms): 229 to 342 s each on 16 vCPUs (AMD EPYC, Intel Xeon).", "HSE06-D3(BJ) single point in VASP, after a rough start in RPBE, 5 runs (144 atoms): 1,697 to 3,946 s each on 32 vCPUs (AMD EPYC, Intel Xeon)."]}